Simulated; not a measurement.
{"formula": "Ag2CdO4", "space_group": "I4_1/a", "property": "point defect", "of": {"defect": "Y on Cd's site"}, "method": {"name": "HSE06 supercell at one k-point, with the atoms held where r²SCAN left them after a search in PBEsol, and corrected for its size", "program": "VASP 6.6.1, with our DFT code for the band gap and the permittivities, and pydefect 0.10.1 for the correction", "known_error": "Twenty donors' levels were 0.13 eV from measured ones on average, but the eight deeper than 0.1 eV were 0.3 off and the worst 1.2."}, "notes": ["Charges from +1 to −1 were calculated, in a supercell of 70 atoms whose images lie 10.0 Å apart. There, at one mean-value k-point, away from Γ, VASP relaxed ten defect structures with PBEsol, and then, with r²SCAN, the best at each charge that the defect held. A relaxation stops, often at its first step in the second functional, once it is predicted to gain under 4 meV more in the first or 8 meV in the second, and that gain is counted. One that runs out of steps may have up to 50 meV left. The size correction (after Kumagai and Oba) uses a static permittivity of 11.9 to 16.8 by axis.", "Only the nearest neighbours are listed, so longer bonds may be left out.", "The remaining notes are on the crystal's structure and ground state.", "The gap of an oxide of Zn, Cd, In or tetravalent Sn in r²SCAN is often half the real one."], "caution": "Some of these results are doubtful; see the notes after them.", "structure": {"origin_choice": 2, "cell": {"a": 5.874, "c": 10.033}, "sites": [["Ag", "8c", 0, 0, 0], ["Cd", "4b", 0, 0.25, 0.625], ["O", "16f", 0.1541, 0.0503, 0.8245]], "relaxed_in": "r²SCAN", "starting_structure": "a guess, made by putting other elements into another crystal's structure, and relaxing or resizing it with learned potentials"}, "values": {"host_band_gap_eV": 2.15, "stable_charges": [1, 0], "further_charges_may_be_stable": true, "transition_levels": [{"charges": "+1/0", "above_valence_band_eV": null, "below_conduction_band_eV": null}]}, "ground_state": {"method": "r²SCAN", "program": "our DFT code", "energy_above_hull_meV_per_atom": 0, "magnetic_order": "none"}, "notes_on_the_results": {"notes": ["VASP then ran HSE06 on two of the defect's structures and on the perfect cell, with the atoms held. Those are the states that were stable in r²SCAN or might become so, and the hybrid hasn't tested any other charge. The valence-band top is the perfect cell's highest level, moved by r²SCAN's step from its k-point to the true top, and the gap of 2.2 eV is HSE06's by our DFT code.", "A carrier is widely spread in the hybrid. In so small a cell its exchange with itself and the size correction then make its level too deep, so that isn't settled.", "As the Fermi level rises through the gap, the defect's charge goes from +1 to 0. (+1/0) isn't settled, and came out 2.03 eV above the valence-band top and 0.12 eV below the conduction-band bottom. No negative state was found to be stable in the gap (but no starting structure put a second electron into the first one's distortion).", "Counting from the valence-band top, the study from r²SCAN's energies, in the same gap, has (+1/0) at 1.99 eV. That study's energy at a charge of 0 isn't plain r²SCAN's, whose self-interaction tends to spread a carrier. The trapped electron's energy is taken from its orbital, as calculated in the same structure without that carrier. Not all of that study's levels are settled.", "At a charge of +1, it has 8 O at 2.36 to 2.44 Å, where Cd had 8 O at 2.40 to 2.49 Å. At a charge of 0, with one unpaired electron and 41% of the atoms' spin on one Ag, it has 8 O at 2.32 to 2.46 Å, where Cd had 8 O at 2.40 to 2.49 Å.", "At a charge of 0 a carrier has a wide orbital, which in so small a cell gains up to 0.15 eV too much by exchange with itself, so it may be bound that much less.", "At a charge of −1 the extra electrons spread widely from each of the search's usual starting structures that settled in PBEsol, whose conduction band lies too low. So four distorted starting structures were relaxed again at a k-point where that band lies 0.27 eV higher. None gave a settled structure with those electrons localised in the gap. A DX centre isn't ruled out."]}, "run_times": {"this_property": ["Our DFT code, r²SCAN single point (14 atoms, 4×4×4 k-mesh): 5 s on 4 vCPUs (AMD EPYC).", "Our DFT code, HSE06 single point with band energies (14 atoms, 5×5×5 k-mesh, bands at 2 k-points): 81 s on 16 vCPUs (AMD EPYC).", "Our DFT code, r²SCAN single point with band energies (14 atoms, 5×5×5 k-mesh, bands at 4 k-points): 9 s on 4 vCPUs (AMD EPYC).", "Our DFT code, r²SCAN DFPT Γ-point phonons, permittivity and Born charges with their ground state (14 atoms, 128 k-points, further k-points of its own for the field's response): 59 s on 16 vCPUs (AMD EPYC).", "pydefect, finite-size charge corrections, 15 runs: 2 to 4 s each on 4 vCPUs, summing to 42 s.", "Its runs, timed or not, include those on the perfect crystal, and the semilocal search for the defect's structures."]}}